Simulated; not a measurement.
{"formula": "KMnNpO6", "space_group": "P312", "property": "electric field gradients and quadrupole couplings", "method": {"name": "r²SCAN+U (U = 1.7 eV on Mn and 1 eV on Np)", "program": "dft", "known_error": "In our tests on 74 crystals, none a known magnet or with a U, 83 quadrupole couplings lay typically 10% from the measured ones, but small ones can be far off, and in four salts with nearly degenerate d orbitals Fe's Mössbauer splittings were mostly 1.6 to 3 times too large."}, "notes": ["The gradients are for atoms at rest. Vzz is the tensor's principal value of largest size. A coupling is the size of eQVzz/h, for the isotope's tabulated quadrupole moment Q (Stone, IAEA, INDC(NDS)-0833, 2021).", "Spin–orbit coupling is left out, which can move the gradients at and beside Np. In our tests it moved some heavy elements' by next to nothing, and Bi's in Bi₂Se₃ by over half.", "The gradients are those of the magnetic state, whose order, uneven filling of the orbitals or slight distortion can give a site a gradient or an asymmetry that the structure's symmetry forbids. Where it makes a site's atoms differ, the largest is given. An NQR line leaves out the hyperfine field of that order, which would split it.", "The remaining notes are on the crystal's structure and ground state.", "In our tests on oxides, the gap in r²SCAN with a U missed measured ones by 0.5 eV on average, and was about as often too wide as too narrow.", "With spin–orbit coupling a gap in r²SCAN+U is usually too narrow, so it needn't be nearer the real one than the gap without.", "r²SCAN+U can choose the wrong magnetic order, or give one to a crystal that really has none."], "caution": "Some of these results are doubtful; see the notes after them.", "structure": {"cell": {"a": 5.244, "c": 5.911}, "sites": [["K", "1a", 0, 0, 0], ["Mn", "1d", "1/3", "2/3", 0.5], ["Np", "1f", "2/3", "1/3", 0.5], ["O", "6l", 0.0152, 0.3831, 0.6781]], "relaxed_in": "r²SCAN+U (U = 1.7 eV on Mn and 1 eV on Np)", "starting_structure": "a calculated one from the Alexandria database"}, "values": {"sites": {"K": {"Vzz_1e21_V_per_m2": -2.19, "asymmetry": 0.0, "isotope": "39K", "quadrupole_coupling_size_MHz": 3.19, "highest_NQR_line_MHz": 1.6}, "Mn": {"Vzz_1e21_V_per_m2": -0.32, "asymmetry": 0.0, "Vzz_axis": "along c", "isotope": "55Mn", "quadrupole_coupling_size_MHz": 2.53, "highest_NQR_line_MHz": 0.759}, "Np": {"Vzz_1e21_V_per_m2": null}, "O": {"Vzz_1e21_V_per_m2": 5.41, "asymmetry": 0.86, "isotope": "17O", "quadrupole_coupling_size_MHz": 3.35, "highest_NQR_line_MHz": 0.907}}}, "ground_state": {"method": "r²SCAN+U", "program": "dft", "energy_above_hull_meV_per_atom": 130, "magnetic_order": "ferromagnetic", "kind_of_order_is_decided_in_this_method": false}, "notes_on_the_results": {"notes": ["In 10²¹ V/m², Vzz comes out as +45.6 (asymmetry 0.00) at Np. That isn't given as a value, since the f shell may be partly filled, and this calculation can't be relied on for which of its orbitals are filled.", "By Löwdin's projections, Mn's d orbitals hold 5.00 electrons, and dxy + dx²−y² − (dxz + dyz)/2 − dz² is +0.02, with z along the axis of Vzz. These counts move charge from anions to cations, so they compare only between sites with like neighbours, and to about 0.03 electron. A positive imbalance makes Vzz more positive, but uneven p orbitals, which aren't counted, often outweigh it.", "Where the asymmetry is near 1, Vzz's sign and axis say little.", "The remaining notes are on the crystal's structure and ground state.", "The magnetic order is undecided, since the lowest states are too close to rank with confidence."]}, "run_times": {"this_property": ["r²SCAN+U single point with electric field gradients (9 atoms, 392 k-points, spin-polarised): 45 s on 4 vCPUs (Intel Xeon).", "r²SCAN+U single point (9 atoms, 392 k-points, spin-polarised): 46 s on 4 vCPUs (Intel Xeon).", "Together these used 6.1 vCPU-minutes."]}}